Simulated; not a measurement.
{"material": "amorphous Si₈₄Ba₆B₅Y₅ oxynitride with 22% N", "nominal_atomic_percent": {"B": 1.85, "Ba": 2.22, "N": 13.86, "O": 49.14, "Si": 31.08, "Y": 1.85}, "how_its_cells_were_made": "The learned potential PET-MAD-S 1.6 cooled 6 melts of about 99 atoms (starting temperature 4300 to 4500 K) at 120 K/ps, with its pressure corrected to DFT's, to 45% of their starting temperature, and then to 300 K in a few ps. VASP, in r²SCAN+rVV10 without spin, then relaxed each glass's atoms and volume at 0 K. Springs kept the hot anions from pairing. So fast a quench leaves more disorder than a real glass has, and the composition may really crystallise or unmix.", "caution": "Some of these results are doubtful; see the notes after them.", "cell": "Number 1 of 6. One cell's values scatter about the glass's.", "atoms_in_the_cell": {"B": 2, "Ba": 2, "N": 14, "O": 49, "Si": 31, "Y": 2}, "structure": {"method": "A learned potential's quench, last relaxed in r²SCAN+rVV10 by our DFT code.", "cubic_cell_side_angstrom": 11.192, "positions_angstrom": {"B": [[0.34, 7.49, 7.04], [0.77, 7.51, 2.44]], "Ba": [[5.1, 6.43, 9.55], [6.28, 1.58, 8.14]], "N": [[4.38, 6.93, 0.97], [8.82, 0.88, 3.07], [9.81, 3.46, 10.31], [1.75, 11.08, 1.22], [10.54, 2.42, 4.82], [3.09, 4.44, 1.38], [1.33, 7.42, 6.2], [7.06, 2.63, 10.7], [9.4, 0.83, 0.17], [8.27, 5.23, 3.99], [5.1, 9.03, 2.85], [0.56, 0.32, 3.3], [3.14, 1.92, 10.96], [10.04, 9.91, 1.88]], "O": [[5.99, 8.83, 0.09], [9.91, 6.02, 11.17], [2.96, 10.47, 9.98], [9.66, 4.14, 1.85], [5.21, 9.24, 5.55], [3.61, 1.3, 8.45], [3.65, 7.36, 4.7], [10.88, 1.73, 7.33], [10.7, 10.84, 9.11], [7.13, 3.43, 2.21], [7.65, 6.78, 9.96], [8.58, 9.88, 7.2], [7.67, 5.78, 1.37], [2.89, 3.66, 8.39], [10.54, 7.57, 7.83], [6.25, 8.27, 7.9], [7.41, 10.81, 4.99], [3.82, 7.77, 7.31], [6.28, 7.14, 4.52], [1.66, 10.97, 7.69], [1.6, 3.53, 5.92], [9.02, 3.84, 6.55], [3.27, 5.47, 6.56], [5.06, 5.09, 3.07], [8.55, 8.04, 0.92], [2.72, 2.13, 2.52], [6.03, 11.09, 9.95], [4.34, 10.92, 1.09], [7.42, 10.61, 1.2], [10.62, 7.28, 2.45], [8.34, 9.83, 10.01], [8.5, 8.09, 3.58], [8.53, 1.29, 6.49], [1.24, 8.8, 2.45], [4.23, 3.11, 5.99], [10.78, 5.08, 5.17], [1.14, 4.07, 3.33], [4.36, 10.25, 7.7], [3.35, 11.08, 3.52], [1.18, 1.75, 9.32], [0.67, 4.5, 0.7], [10.06, 10.93, 5.19], [8.55, 6.56, 5.96], [8.65, 1.27, 9.1], [6.93, 2.25, 4.67], [5.87, 0.54, 3.15], [5.47, 4.65, 0.39], [1.63, 6.46, 2.35], [4.99, 2.52, 1.58]], "Si": [[3.42, 2.81, 1.18], [7.29, 0.88, 3.95], [0.47, 3.76, 4.76], [3.12, 10.94, 8.42], [9.41, 8.34, 2.24], [7.85, 6.86, 4.43], [8.42, 6.61, 0.17], [10.32, 0.89, 4.03], [6.28, 3.25, 0.78], [8.23, 4.62, 2.39], [2.11, 0.66, 2.75], [3.01, 3.88, 6.69], [2.67, 2.32, 9.32], [0.45, 0.71, 8.32], [9.74, 2.36, 6.37], [4.52, 5.38, 1.59], [6.89, 10.18, 10.88], [10.28, 4.44, 0.31], [5.0, 8.88, 7.12], [5.02, 8.15, 4.37], [9.2, 5.07, 5.46], [4.71, 10.72, 2.69], [0.51, 10.22, 2.09], [9.31, 11.18, 9.87], [1.55, 4.89, 1.97], [8.9, 0.04, 1.57], [3.04, 0.16, 0.15], [8.67, 10.9, 6.02], [2.91, 7.0, 6.14], [5.17, 8.26, 1.34], [8.7, 2.29, 10.5]], "Y": [[8.44, 8.05, 8.24], [5.17, 3.14, 3.95]]}}, "density": {"method": "The volume that VASP's r²SCAN+rVV10 gave after the learned potential's quench.", "known_error": "It was 4% from the measured density (root mean square) in 45 oxide glasses and dense films.", "g_per_cm3": 2.75}, "thermal_conductivity": {"method": "Calculated by the harmonic theory of Allen and Feldman, in r²SCAN+rVV10 without spin, by our plane-wave PAW DFT code. That relaxed the cell's atoms again at its volume, to 0.003 eV/Å, and found its force constants by perturbation theory, at 500 eV and Γ. They were interpolated to 4×4×4 wavevectors, with the long-ranged forces of the Born charges. A mode's diffusivity sums its couplings to the others by the heat flux, and we gave that sum's delta function a Gaussian's standard deviation of 1.5 meV, which is four spacings of the lower half of the modes. The modes have Bose–Einstein statistics, and the structure is frozen at every temperature. Anharmonicity, the long free paths of sound waves, any electrons' heat and a film's interfaces are left out.", "known_error": "It usually reads low, and it failed its check on films. For about 55 bulk oxide glasses at room temperature, it gave a median 0.8 of the measured value, and 0.65 to 1.1 for eight in ten. About a quarter of those were measured as diffusivities, which we multiplied by our own heat capacities. For 19 oxide and nitride films the median was 0.8 too, but that range was 0.5 to 1.6, and it predicted the changes between one laboratory's films no better than assuming none. In–Zn and In–Ga–Zn oxides read 0.45 to 0.75, and no oxide of Hf or Zr could be checked. Other temperatures are nearly unchecked, and the cold values can be much lower still, as Si₃N₄'s was at 100 K.", "at_300_k_w_per_m_k": 0.778, "along_x_y_and_z_at_300_k_w_per_m_k": [0.877, 0.805, 0.652], "by_temperature_w_per_m_k": {"100 K": 0.366, "150 K": 0.52, "200 K": 0.631, "250 K": 0.715, "300 K": 0.778, "400 K": 0.866, "500 K": 0.922, "600 K": 0.958}}, "dielectric_response": {"method": "Perturbation theory in r²SCAN+rVV10 by our DFT code, on a shifted 2×2×2 mesh, with the ions' part from the harmonic modes at Γ. One soft mode can dominate that part in a cell.", "known_error": "These weren't themselves checked against measurements. In 356 oxide cells both constants were a median 2% above those of a method in VASP, whose static constant erred by about 25% against measured oxides. That one was 1.6 to 1.8 times too high for five of nine films with much La or Zr, and only 0.4 to 0.6 of the four highest measured constants, those of Nb₂O₅, SrTa₂O₆, LaLuO₃ and a bismuth borate.", "electronic_dielectric_constant": 2.64, "static_dielectric_constant": 5.74, "mean_born_charges_e": {"B": 2.05, "Ba": 2.62, "N": -2.03, "O": -1.75, "Si": 3.14, "Y": 3.77}}, "notes_on_the_results": {"caution": ["In this cell, as last relaxed in r²SCAN+rVV10 by our DFT code, boron has only two neighbours within 2 Å at 1 of 2 sites. The learned potential's fast quench often leaves such atoms, which a real glass needn't have. In r²SCAN+rVV10, cells with them typically have a harmonic mode at 1,800 to 2,100 cm⁻¹, which cells without them lack."]}, "run_times": ["r²SCAN+rVV10 relaxation, perturbation theory with a field and Allen–Feldman sums in our DFT code (100 atoms): 471 s on 16 vCPUs (AMD EPYC)."]}